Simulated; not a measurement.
{"formula": "Ba3InGaSn2", "space_group": "Imm2", "property": "surface energy and work function", "of": {"face": "(0 0 1)", "terminations": ["Ba, with Sn at 0.91 Å and Ga at 2.41 Å beneath it as cut", "Ba, with Sn at 0.89 Å and In at 2.59 Å beneath it as cut"]}, "method": {"name": "r²SCAN on a slab", "program": "dft", "known_error": "In our r²SCAN tests, work functions were 0.2 eV too low on average and up to 0.7 (37 faces of 16 crystals), and five elements' mean surface energies within 21% of measurement; compounds' are untested."}, "notes": ["The surface stress is rough: in our test on one face of a metal, it went from 0.8 to 1.9 N/m with the mesh and the thickness.", "The slab's two sides differ, so its energy and stress are their means, and any pair of numbers is in the order of the terminations.", "The slab is bare and stoichiometric. A learned potential (PET-OMat) chose its cut and starting positions, from which r²SCAN relaxed it, with its middle held. A reconstruction may have been missed, and no other thickness was tried.", "The values leave out spin–orbit coupling."], "caution": "Some of these results are doubtful; see the notes after them.", "values": {"mean_surface_energy_J_per_m2": 0.3, "work_function_eV": [1.86, 1.81], "mean_tensile_surface_stress_averaged_over_directions_N_per_m": 0.6, "outer_atoms_move_out_from_slab_middle_A": [{"Ba": -0.03}, {"Ba": -0.03}]}, "structure": {"cell": {"a": 4.677, "b": 5.259, "c": 20.936}, "sites": [["Ba", "2a", 0, 0, 0], ["Ba", "2a", 0, 0, 0.3634], ["Ba", "2b", 0, 0.5, 0.6776], ["In", "2b", 0, 0.5, 0.24], ["Ga", "2b", 0, 0.5, 0.1152], ["Sn", "2a", 0, 0, 0.5435], ["Sn", "2a", 0, 0, 0.8207]], "relaxed_in": "r²SCAN", "starting_structure": "a calculated one from the Open Quantum Materials Database", "slab": {"atoms": 14, "thickness_A": 20.9, "surface_cell": {"a": 4.68, "b": 5.26, "gamma": 90.0}}}, "ground_state": {"method": "r²SCAN", "program": "dft", "energy_above_hull_meV_per_atom": 15, "magnetic_order": "none"}, "notes_on_the_results": {"notes": ["The atoms of so soft a crystal can stay where the learned potential left them, with forces under the limit, so the outer atoms' moves are unsure.", "The cut breaks 16.3 Ba–Ba (4.53 Å) and 8.1 Ba–Sn (3.75 to 3.77 Å) bonds per nm², for the two new faces together."]}, "run_times": {"this_property": ["The learned potential PET-OMat, first guess at the structure, which DFT may not use (7 atoms): 9 s on 4 vCPUs (AMD EPYC).", "The learned potential PET-OMat, screening and relaxations of candidate slabs, 3 runs (at most 112 atoms): from 50 s (1 face) to 2.2 min (13 faces) on 16 vCPUs (AMD EPYC), summing to 4.0 min.", "r²SCAN relaxation in a fixed cell, 5 runs (cell with vacuum): from 54 s (14 atoms, 56 k-points, 5 steps) to 2.4 min (21 atoms, 32 k-points, 6 steps) on 16 vCPUs (Intel Xeon), summing to 8.6 min.", "r²SCAN single point, 8 runs: from 19 s (14 atoms, 132 k-points, cell with vacuum) to 2.4 min (21 atoms, 60 k-points, cell with vacuum) on 16 vCPUs, summing to 13 min.", "Together these used 6.7 vCPU-hours.", "These runs were for 5 cuts of its faces together."]}}